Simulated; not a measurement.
{"formula": "CsBe2(BO3)F2", "space_group": "R32", "property": "Bader charges", "method": {"name": "r²SCAN, with Bader's analysis of the density", "program": "our DFT code", "known_error": "In our tests on over 100 crystals, our DFT code's and VASP's mean charges of an element differed by 0.01 e in the median, and by about 0.3 e at most, in perchlorates, where our DFT code's match a calculation with all the electrons."}, "notes": ["A Bader charge is not an oxidation state: in a salt it's usually smaller, and in an alloy it also counts how the atoms share the space.", "Our own script averages the atoms' charges, and gives any maximum of the density on a bond between two like atoms of a non-metal or metalloid to those atoms.", "The remaining notes are on the crystal's structure and ground state.", "The gap in r²SCAN is typically 20 to 30% too narrow, by our tests."], "structure": {"cell": {"a": 4.459, "c": 21.36}, "sites": [["Cs", "3a", 0, 0, 0], ["Be", "6c", 0, 0, 0.1925], ["B", "3b", 0, 0, 0.5], ["O", "9e", 0.3079, 0, 0.5], ["F", "6c", 0, 0, 0.2642]], "relaxed_in": "r²SCAN", "starting_structure": "a measured one from the Crystallography Open Database"}, "values": {"mean_charges_e": {"Cs": 0.93, "Be": 1.77, "B": 2.42, "O": -1.69, "F": -0.91}, "mean_basin_volumes_Å3": {"Cs": 35.9, "Be": 1.4, "B": 1.7, "O": 15.5, "F": 16.7}}, "ground_state": {"method": "r²SCAN", "program": "our DFT code", "energy_above_hull_meV_per_atom": 0, "magnetic_order": "none"}, "run_times": {"this_property": ["Our DFT code, r²SCAN single point with Bader charges (9 atoms, 338 k-points): 8 s on 4 vCPUs (AMD EPYC)."]}}